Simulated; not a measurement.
{"formula": "Ni3Pt3Al2", "space_group": "Pmmm", "property": "electric field gradients and quadrupole couplings", "method": {"name": "r²SCAN", "program": "our DFT code", "known_error": "These runs use our DFT code's usual PAW data, as the ground state did."}, "notes": ["The gradients are for atoms at rest. Vzz is the tensor's principal value of largest size. A coupling is the size of eQVzz/h, for the isotope's tabulated quadrupole moment Q (Stone, IAEA, INDC(NDS)-0833, 2021). A site's number counts its element's sites in the structure's order.", "Spin–orbit coupling is left out, which can move the gradients at and beside Pt. In our tests it moved some heavy elements' by next to nothing, and Bi's in Bi₂Se₃ by over half.", "The gradients are those of the magnetic state, whose order, uneven filling of the orbitals or slight distortion can give a site a gradient or an asymmetry that the structure's symmetry forbids. Where it makes a site's atoms differ, the largest is given. An NQR line leaves out the hyperfine field of that order, which would split it.", "The remaining notes are on the crystal's structure and ground state.", "r²SCAN can give a metal moments that are too large, or that the real one lacks, and can choose the wrong order."], "caution": "Some of these results are doubtful; see the notes after them.", "values": {"sites": {"Ni1": {"Vzz_1e21_V_per_m2": 0.9, "asymmetry": 0.22, "isotope": "61Ni", "quadrupole_coupling_size_MHz": 3.53, "highest_NQR_line_MHz": 1.78}, "Ni2": {"Vzz_1e21_V_per_m2": 0.74, "asymmetry": 0.57, "isotope": "61Ni", "quadrupole_coupling_size_MHz": 2.88, "highest_NQR_line_MHz": 1.52}, "Pt1": {"Vzz_1e21_V_per_m2": -14.9, "asymmetry": 0.93, "Vzz_axis": "along a"}, "Pt2": {"Vzz_1e21_V_per_m2": -15.8, "asymmetry": 0.25, "Vzz_axis": "along b"}, "Pt3": {"Vzz_1e21_V_per_m2": -17.9, "asymmetry": 0.93, "Vzz_axis": "along b"}, "Al": {"Vzz_1e21_V_per_m2": 0.44, "asymmetry": 0.17, "isotope": "27Al", "quadrupole_coupling_size_MHz": 1.55, "highest_NQR_line_MHz": 0.462}}}, "structure": {"cell": {"a": 3.787, "b": 3.839, "c": 7.139}, "sites": [["Ni", "1a", 0, 0, 0], ["Ni", "2s", 0.5, 0, 0.2427], ["Pt", "1c", 0, 0, 0.5], ["Pt", "1f", 0.5, 0.5, 0], ["Pt", "1h", 0.5, 0.5, 0.5], ["Al", "2r", 0, 0.5, 0.2453]], "relaxed_in": "r²SCAN", "starting_structure": "a calculated one from the Alexandria database"}, "ground_state": {"method": "r²SCAN", "program": "our DFT code", "energy_above_hull_meV_per_atom": 16, "magnetic_order": "ferromagnetic"}, "notes_on_the_results": {"notes": ["By Löwdin's projections in our DFT code, Pt1's d orbitals hold 9.00 electrons, and dxy + dx²−y² − (dxz + dyz)/2 − dz² is +0.02, with z along the axis of Vzz; Pt2's d orbitals hold 9.04 electrons, and dxy + dx²−y² − (dxz + dyz)/2 − dz² is −0.01, with z along the axis of Vzz; Pt3's d orbitals hold 9.01 electrons, and dxy + dx²−y² − (dxz + dyz)/2 − dz² is +0.02, with z along the axis of Vzz. These counts move charge from anions to cations, so they compare only between sites with like neighbours, and to about 0.03 electron. A positive imbalance makes Vzz more positive, but uneven p orbitals, which aren't counted, often outweigh it.", "The gradient at Pt1, Pt2 and Pt3 is what is left of large parts that cancel.", "The gradient at Ni1 and Ni2 is less sure than the known error says. In our repeats of gradients over 0.3 × 10²¹ V/m² that passed our other checks, our DFT code's and VASP's sizes differed by over a quarter at 17 of 48 sites of Ni, against 4% of the sites of most other elements.", "At Ni1, Ni2 and Al, a coarser mesh of k-points may change the gradient by up to a quarter, or by 0.04 × 10²¹ V/m² where it is small.", "We haven't compared a gradient at Pt1, Pt2 and Pt3 with measurement, so the known error doesn't cover it.", "Where the asymmetry is near 1, Vzz's sign and axis say little."]}, "run_times": {"this_property": ["Our DFT code, r²SCAN single point with electric field gradients (8 atoms, 3,600 k-points, spin-polarised): 59 s on 16 vCPUs (Intel Xeon).", "Our DFT code, r²SCAN single point with electric field gradients on a coarser k-mesh as a check (8 atoms, 1,728 k-points, spin-polarised): 36 s on 16 vCPUs (Intel Xeon).", "Our DFT code, r²SCAN single point (8 atoms, 924 k-points, spin-polarised): 38 s on 16 vCPUs (AMD EPYC).", "Together these used 35 vCPU-minutes."]}}